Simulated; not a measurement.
{"formula": "NaY(SeO3)2", "space_group": "Pna2_1", "property": "band gap under pressure", "method": {"name": "r²SCAN, from cells of slightly less and more volume with the shape and atoms relaxed, at 0 K", "program": "dft", "known_error": "In our tests of r²SCAN on nine mostly stiff crystals without moments, the gap's dE/d ln V was on average 1.0 eV from the measured one and its dE/dP 7 meV per GPa, though a soft crystal's error per GPa can be many times that."}, "notes": ["The remaining notes are on the crystal's structure and ground state.", "The gap in r²SCAN is typically 20 to 30% too narrow, by our tests."], "caution": "Some of these results are doubtful; see the notes after them.", "structure": {"cell": {"a": 12.778, "b": 8.523, "c": 5.398}, "sites": [["Na", "4a", 0.1188, 0.0105, 0], ["Y", "4a", 0.0845, 0.6764, 0.4484], ["Se", "4a", 0.0816, 0.2651, 0.5027], ["Se", "4a", 0.2029, 0.4694, 0.9554], ["O", "4a", 0.0153, 0.1481, 0.7017], ["O", "4a", 0.0155, 0.4353, 0.5864], ["O", "4a", 0.028, 0.2186, 0.2267], ["O", "4a", 0.1732, 0.9059, 0.403], ["O", "4a", 0.1999, 0.6289, 0.7667], ["O", "4a", 0.215, 0.5482, 0.2451]], "relaxed_in": "r²SCAN", "starting_structure": "a measured one from the Crystallography Open Database"}, "values": {"gap_slope_with_pressure_meV_per_GPa": -17.0, "gap_slope_with_log_volume_eV": 0.65, "least_direct_gap_slope_with_log_volume_eV": 0.68, "hydrostatic_bulk_modulus_GPa": 38.1}, "ground_state": {"method": "r²SCAN", "program": "dft", "energy_above_hull_meV_per_atom": 0, "band_gap_eV": 4.71, "magnetic_order": "none"}, "notes_on_the_results": {"notes": ["With 2% less and more volume (steps of 0.02 in ln V), and the shape and atoms relaxed, the pressure changes by +0.78 and −0.74 GPa, which is a bulk modulus of 38.1 GPa. Each 1% of volume changes a by 0.21%, b by 0.56% and c by 0.23%.", "The r²SCAN gap changes by −12 meV when squeezed and by +14 meV when stretched, so dE/d ln V is 0.65 eV and dE/dP is −17.0 meV per GPa.", "The least direct gap changes by −13 meV when squeezed and by +15 meV when stretched, so its dE/d ln V is 0.68 eV and its dE/dP is −17.9 meV per GPa.", "A slope of under 1 eV in the volume is within the method's error, so even its sign is unsure."]}, "run_times": {"this_property": ["r²SCAN relaxation in a fixed cell, 8 runs (40 atoms, 60 k-points): from 28 s (3 steps) to 73 s (7 steps) on 16 vCPUs, summing to 6.9 min.", "r²SCAN single point with band energies, 3 runs (40 atoms, 24 k-points, bands at 32 k-points): 18 to 43 s each on 16 vCPUs, summing to 95 s.", "Together these used 2.3 vCPU-hours."]}}